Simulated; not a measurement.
{"formula": "ZnS2O7", "space_group": "P-1", "property": "band gap under pressure", "method": {"name": "r²SCAN, from cells of slightly less and more volume with the shape and atoms relaxed, at 0 K", "program": "dft", "known_error": "In our tests of r²SCAN on nine mostly stiff crystals without moments, the gap's dE/d ln V was on average 1.0 eV from the measured one and its dE/dP 7 meV per GPa, though a soft crystal's error per GPa can be many times that."}, "notes": ["The remaining notes are on the crystal's structure and ground state.", "The gap in r²SCAN is typically 20 to 30% too narrow, by our tests."], "caution": "Some of these results are doubtful; see the notes after them.", "structure": {"cell": {"a": 4.872, "b": 7.019, "c": 8.162, "alpha": 93.37, "beta": 94.23, "gamma": 107.41}, "sites": [["Zn", "1a", 0, 0, 0], ["Zn", "1h", 0.5, 0.5, 0.5], ["S", "2i", 0.0259, 0.6528, 0.2732], ["S", "2i", 0.3626, 0.7445, 0.8147], ["O", "2i", 0.0977, 0.8241, 0.1778], ["O", "2i", 0.1425, 0.8444, 0.8191], ["O", "2i", 0.1228, 0.3228, 0.5833], ["O", "2i", 0.2654, 0.5736, 0.3048], ["O", "2i", 0.2092, 0.5135, 0.8567], ["O", "2i", 0.4131, 0.1934, 0.0498], ["O", "2i", 0.4609, 0.7342, 0.6521]], "relaxed_in": "r²SCAN", "starting_structure": "a guess, made by putting other elements into another crystal's structure, and relaxing or resizing it with learned potentials"}, "values": {"gap_slope_with_pressure_meV_per_GPa": null, "gap_slope_with_log_volume_eV": null, "least_direct_gap_slope_with_log_volume_eV": -4.14, "hydrostatic_bulk_modulus_GPa": 26.4}, "ground_state": {"method": "r²SCAN", "program": "dft", "energy_above_hull_meV_per_atom": 0, "band_gap_eV": 5.64, "magnetic_order": "none"}, "notes_on_the_results": {"notes": ["With 2% less and more volume (steps of 0.02 in ln V), and the shape and atoms relaxed, the pressure changes by +0.57 and −0.49 GPa, which is a bulk modulus of 26.4 GPa. Each 1% of volume changes a by 0.25%, b by 0.06% and c by 0.44%, and the angles too.", "The r²SCAN gap changes by +61 meV when squeezed and by −83 meV when stretched. Those make no single slope, as the top of the valence bands moves to another k-point when squeezed. The squeezed side alone gives a dE/d ln V of −3.03 eV and the stretched side −4.13, and neither counts as a result.", "The least direct gap changes by +83 meV when squeezed and by −83 meV when stretched, so its dE/d ln V is −4.14 eV and its dE/dP is 156.9 meV per GPa."]}, "run_times": {"this_property": ["r²SCAN relaxation in a fixed cell, 9 runs (20 atoms, 160 k-points): from 21 s (4 steps) to 80 s (7 steps) on 16 vCPUs (AMD EPYC), summing to 6.3 min.", "r²SCAN single point with band energies, 3 runs (20 atoms, 40 k-points): from 8 s (bands at 68 k-points) to 11 s (bands at 62 k-points) on 16 vCPUs (AMD EPYC), summing to 28 s.", "Together these used 1.8 vCPU-hours."]}}